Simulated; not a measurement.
{"formula": "MnSnGeO5", "space_group": "C2/c", "property": "altermagnetism and spin splitting", "method": {"name": "r²SCAN+U (U = 1.7 eV on Mn)", "program": "dft", "known_error": "Its classing of a given order agreed with a second analysis for all 137 antiferromagnets in our tests, so it is as sure as the calculated order and structure."}, "notes": ["The values leave out spin–orbit coupling.", "The remaining notes are on the crystal's structure and ground state.", "In our tests on oxides of divalent Mn or Ni, the gap in r²SCAN with a U was mostly too narrow, by up to 1.8 eV.", "r²SCAN+U can choose the wrong magnetic order, or give one to a crystal that really has none."], "structure": {"cell": {"a": 6.681, "b": 8.808, "c": 7.299, "beta": 113.77}, "sites": [["Mn", "4e", 0, 0.3312, 0.25], ["Sn", "4a", 0, 0, 0], ["Ge", "4e", 0, 0.6767, 0.25], ["O", "4e", 0, 0.0967, 0.25], ["O", "8f", 0.126, 0.2077, 0.6322], ["O", "8f", 0.1737, 0.4527, 0.9232]], "relaxed_in": "r²SCAN+U (U = 1.7 eV on Mn)", "starting_structure": "a calculated one from the Alexandria database"}, "values": {"is_altermagnet": false, "largest_spin_moment_within_a_sphere_μB": 4.18}, "ground_state": {"method": "r²SCAN+U", "program": "dft", "energy_above_hull_meV_per_atom": 44, "magnetic_order": "antiferromagnetic"}, "notes_on_the_results": {"notes": ["In the calculated order, spins are opposed in all of the Mn–Mn pairs at 4.09 Å and in all at 4.71 Å. The real crystal's pattern can be another.", "It isn't an altermagnet, since an inversion takes one spin's atoms to the other's, which makes the two spins' bands the same at every k-point. None of the orders that were searched is one."]}}